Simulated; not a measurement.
{"formula": "Rb2HfBr2Cl4", "space_group": "I4/mmm", "property": "electric field gradients and quadrupole couplings", "method": {"name": "r²SCAN+rVV10", "program": "dft", "known_error": "In our tests on 74 crystals, 83 quadrupole couplings of various elements lay typically 10% from the measured ones, and within 25% four times in five, though small ones can be far off."}, "notes": ["The gradients are for atoms at rest. Vzz is the tensor's principal value of largest size. A coupling is the size of eQVzz/h, for the isotope's tabulated quadrupole moment Q (Stone, IAEA, INDC(NDS)-0833, 2021).", "Spin–orbit coupling is left out, which can move the gradients at and beside Hf. In our tests it moved some heavy elements' by next to nothing, and Bi's in Bi₂Se₃ by over half.", "The remaining notes are on the crystal's structure and ground state.", "The gap of a halide in r²SCAN+rVV10 is typically 25 to 35% too narrow, by our tests.", "With spin–orbit coupling a gap in r²SCAN+rVV10 is usually too narrow, so it needn't be nearer the real one than the gap without."], "structure": {"cell": {"a": 7.198, "c": 10.317}, "sites": [["Rb", "4d", 0, 0.5, 0.25], ["Hf", "2a", 0, 0, 0], ["Br", "4e", 0, 0, 0.2534], ["Cl", "8h", 0.2401, 0.2401, 0]], "relaxed_in": "r²SCAN+rVV10", "starting_structure": "a calculated one from the Alexandria database"}, "values": {"sites": {"Rb": {"Vzz_1e21_V_per_m2": 0.64, "asymmetry": 0.0, "isotope": "87Rb", "quadrupole_coupling_size_MHz": 2.05, "highest_NQR_line_MHz": 1.03}, "Hf": {"Vzz_1e21_V_per_m2": 10.4, "asymmetry": 0.0, "isotope": "177Hf", "quadrupole_coupling_size_MHz": 843, "highest_NQR_line_MHz": 181}, "Br": {"Vzz_1e21_V_per_m2": 11.9, "asymmetry": 0.0, "isotope": "79Br", "quadrupole_coupling_size_MHz": 88.7, "highest_NQR_line_MHz": 44.4}, "Cl": {"Vzz_1e21_V_per_m2": 4.54, "asymmetry": 0.07, "Vzz_axis": "at right angles to c (towards a neighbouring Hf)", "isotope": "35Cl", "quadrupole_coupling_size_MHz": 8.96, "highest_NQR_line_MHz": 4.48}}}, "ground_state": {"method": "r²SCAN+rVV10", "program": "dft", "energy_above_hull_meV_per_atom": 3, "magnetic_order": "none"}, "notes_on_the_results": {"notes": ["Among the atoms of Cl, Vzz lies along 2 different directions.", "By Löwdin's projections, Cl's p orbital along the axis of Vzz holds 1.76 electrons, and the two across it 1.87 each on average. These counts move charge from anions to cations, so they compare only between sites with like neighbours, and to about 0.03 electron. In our tests an imbalance of under 0.2 electron followed the gradient poorly.", "The remaining notes are on the crystal's structure and ground state.", "The crystal's relaxation began in space group C2/m with 9 atoms in the primitive cell, and ended within 0.03 Å of the higher symmetry of space group I4/mmm."]}, "run_times": {"this_property": ["r²SCAN+rVV10 single point with electric field gradients (9 atoms, 144 k-points): 29 s on 4 vCPUs (Intel Xeon).", "r²SCAN+rVV10 single point (9 atoms, 144 k-points): 37 s on 4 vCPUs (Intel Xeon).", "Together these used 4.4 vCPU-minutes."]}}